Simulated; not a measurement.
{"formula": "Fr2ZrW3O12", "space_group": "C2", "property": "point defect", "of": {"defect": "Fr vacancy"}, "method": {"name": "HSE06 supercell at one k-point, with the atoms held where r²SCAN left them after a search in PBEsol, and corrected for its size", "program": "VASP 6.6.1, with our DFT code for the band gap and the permittivities, and pydefect 0.10.1 for the correction", "known_error": "This sort of defect wasn't checked systematically, but donors' levels deeper than 0.1 eV were 0.3 eV from measured ones on average, and anion vacancies' 0.5 eV."}, "notes": ["Charges from +3 to −1 were calculated, in a supercell of 72 atoms whose images lie 10.5 Å apart. There, at one mean-value k-point, away from Γ, VASP relaxed 14 defect structures with PBEsol, and then, with r²SCAN, the best at each charge that the defect held. A relaxation stops, often at its first step in the second functional, once it is predicted to gain under 4 meV more in the first or 8 meV in the second, and that gain is counted. One that runs out of steps may have up to 50 meV left. The size correction (after Kumagai and Oba) uses a static permittivity of 19 to 26 by axis.", "Only the nearest neighbours are listed, so longer bonds may be left out.", "In such a compound of W, HSE06's gap may be too wide as well as too narrow, and the levels' depths err with it.", "The remaining notes are on the crystal's structure and ground state.", "Nearly all the compounds of Fr from which the hull is built are copies of like elements' compounds, so a missing competing phase is likelier than usual.", "In a wide-gap oxide of Ti, V, Nb, Ta, Mo or W, the gap in r²SCAN is typically 0 to 15% below the measured edge of absorption, by our tests."], "caution": "Some of these results are doubtful; see the notes after them.", "structure": {"cell": {"a": 12.809, "b": 7.478, "c": 7.409, "beta": 124.93}, "sites": [["Fr", "4c", 0.1274, 0, 0.3775], ["Zr", "2a", 0, 0.5262, 0], ["W", "2b", 0, 0.4798, 0.5], ["W", "4c", 0.247, 0.735, 0.9796], ["O", "4c", 0.0617, 0.5257, 0.3288], ["O", "4c", 0.1214, 0.3238, 0.689], ["O", "4c", 0.1275, 0.6922, 0.6924], ["O", "4c", 0.1316, 0.3288, 0.0577], ["O", "4c", 0.1354, 0.718, 0.0659], ["O", "4c", 0.1901, 0.0125, 0.9399]], "relaxed_in": "r²SCAN", "starting_structure": "a guess, made by putting other elements into another crystal's structure, with its cell estimated from like compounds, by learned potentials and a fit to DFT's volumes"}, "values": {"host_band_gap_eV": 4.39, "stable_charges": null, "transition_levels": [{"charges": "+2/-1", "above_valence_band_eV": null, "below_conduction_band_eV": null}]}, "ground_state": {"method": "r²SCAN", "program": "our DFT code", "energy_above_hull_meV_per_atom": 0, "magnetic_order": "none"}, "notes_on_the_results": {"notes": ["VASP then ran HSE06 on five of the defect's structures and on the perfect cell, with the atoms held. Those are the states that were stable in r²SCAN or might become so, and the hybrid hasn't tested any other charge. The valence-band top is the perfect cell's highest level, moved by r²SCAN's step from its k-point to the true top, and the gap of 4.4 eV is HSE06's by our DFT code. These values leave out spin–orbit coupling, which narrows the ground state's gap by 0.05 eV.", "The study in r²SCAN has these doubts. The closed shell at a charge of +1 came out unstable beside a stable open one, from whose structure it wasn't started. So a lower form or spin of it may have been missed, and its energy and levels aren't settled. The hybrid ran only on its structures, so a level beside a charge of +1 isn't settled here either.", "As the Fermi level rises through the gap, the defect's charge seems to go from +2 to −1. (+2/−1) isn't settled, and came out 1.09 eV above the valence-band top and 3.30 eV below the conduction-band bottom. It takes more than one electron at once (negative U), and there the charge +1 lies 0.34 eV higher and 0 lies 0.32 eV higher.", "Counting from the valence-band top, the study from r²SCAN's energies, in the same gap, has (+2/−1) at 1.02 eV. Not all of that study's levels are settled.", "At a charge of −1, its 16 nearest O (at first 3.17 to 3.81 Å away) move about 0.05 Å outwards. At a charge of +2, with one unpaired electron and 92% of the atoms' spin on two O, one O atom nearby moves 1.3 Å, and then has 1 O at 1.37 Å.", "At a charge of +2, HSE06 leaves a force of 2.2 eV/Å, net of any in the perfect cell, on an atom, so that state might gain up to some tenths of an eV by relaxing."]}, "run_times": {"this_property": ["Our DFT code, r²SCAN single point (18 atoms, 3×3×3 k-mesh): 34 s on 4 vCPUs (Intel Xeon).", "Our DFT code, HSE06 single point with band energies (18 atoms, 16 k-points, bands at 2 k-points): 1.7 min on 16 vCPUs (Intel Xeon).", "Our DFT code, r²SCAN single point with band energies (18 atoms, 4×4×4 k-mesh, bands at 4 k-points): 93 s on 4 vCPUs (Intel Xeon).", "Our DFT code, r²SCAN DFPT Γ-point phonons, permittivity and Born charges with their ground state (18 atoms, 3×3×3 k-mesh, 4×4×4 k-mesh for the field's response in a reduced basis): 8.2 min on 16 vCPUs (AMD EPYC).", "pydefect, finite-size charge corrections, 29 runs: 1 to 4 s each on 4 vCPUs (AMD EPYC), summing to 71 s.", "Its runs, timed or not, include those on the perfect crystal, and the semilocal search for the defect's structures."]}}